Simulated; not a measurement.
{"formula": "MgNi(TeO3)2", "space_group": "C2/c", "property": "magnetic ordering temperature, exchange couplings and magnons", "method": {"name": "r²SCAN+U (U = 2.4 eV on Ni) fit to collinear orders' energies, with a classical Monte Carlo", "program": "The DFT code and UppASD 6.0.2", "known_error": "On oxides and fluorides with a U it was mostly too low, and came within a quarter of the measured ordering temperature for 7 of 9 in our first test but only 1 of 11 in a second, where it gave 0.1 to 2 times the measured one, and it was far too high for a ferromagnetic iodide."}, "notes": ["These values belong to the calculated collinear order, which may well not be the real one, and another order would have others.", "The couplings are from the energies of collinear orders, with the relaxed crystal held. 14 runs were made, in cells of up to 40 atoms. The k-meshes have 24 to 45 points.", "The Curie–Weiss temperature is much rougher than an ordering temperature, and can have the wrong sign where couplings compete.", "A coupling's neighbours are the number of such pairs that an atom of its first site has, on average.", "With the same couplings, quantum spins S would have mean-field and Curie–Weiss temperatures (S + 1)/S times as large as these classical ones.", "With a U the couplings and magnons may still be too strong. Classical spins order too low, which can hide that in the temperature.", "The values leave out spin–orbit coupling.", "The remaining notes are on the crystal's structure and ground state.", "In our tests on oxides of divalent Mn or Ni, the gap in r²SCAN with a U was mostly too narrow, by up to 1.8 eV.", "r²SCAN+U can choose the wrong magnetic order, or give one to a crystal that really has none."], "caution": "Some of these results are doubtful; see the notes after them.", "structure": {"cell": {"a": 9.406, "b": 10.606, "c": 4.995, "beta": 94.17}, "sites": [["Mg", "4e", 0, 0.2295, 0.25], ["Ni", "4e", 0, 0.9235, 0.25], ["Te", "8f", 0.1908, 0.3763, 0.709], ["O", "8f", 0.1066, 0.3539, 0.0324], ["O", "8f", 0.1208, 0.0817, 0.1152], ["O", "8f", 0.1392, 0.2035, 0.5883]], "relaxed_in": "r²SCAN+U (U = 2.4 eV on Ni)", "starting_structure": "a calculated one from the Alexandria database"}, "values": {"neel_temperature_K": null, "mean_field_temperature_K": null, "curie_weiss_temperature_K": -14, "model_keeps_the_order": null, "magnon_bandwidth_meV": null, "mean_spins_with_what_they_induce_μB": {"Ni": 2.0}, "chief_couplings": [{"pair": "Ni–Ni", "distance_Å": 2.98, "neighbours": 2, "spins": "half opposed", "J_meV": -0.3}, {"pair": "Ni–Ni", "distance_Å": 6.34, "neighbours": 2, "spins": "parallel", "J_meV": 0.3}, {"pair": "Ni–Ni", "distance_Å": 6.6, "neighbours": 2, "spins": "opposed", "J_meV": -1.79}, {"pair": "Ni–Ni", "distance_Å": 7.09, "neighbours": 4, "spins": "half opposed", "J_meV": -0.03}]}, "ground_state": {"method": "r²SCAN+U", "program": "dft", "energy_above_hull_meV_per_atom": 138, "magnetic_order": "antiferromagnetic"}, "notes_on_the_results": {"notes": ["They are fitted to E = −Σ J e·e over pairs of unit vectors, so a positive J favours parallel spins. There are 5 couplings, out to 7.1 Å, which take in those of longer bonds. Of the couplings, 1 is too small to tell from none, and taken as none. The fit misses the energies by 0.04 meV per spin, where those energies span 4.2 meV per spin.", "All of one atom's couplings add up to: Ni +4.18 meV. In such a sum each counts as positive where it favours this order. In the model, parallel spins lie 3.9 meV per spin above this order, with the structure held.", "Cooled in UppASD, the model ends in a spiral or canted state, 0.03 meV per spin below this order. That gain is 1.5% of the cooled state's energy. In that state the Ni–Ni pairs at 2.98 Å that are parallel in this order have a mean cosine of −0.17, and the Ni–Ni pairs at 2.98 Å that are opposed in this order have a mean cosine of −0.24. The gain is under twice what the fit misses its own energies by, so it doesn't show which state is really lower.", "In a classical Monte Carlo (UppASD) the cooled state orders at 6.4 K, against 16 K in mean field. Since that state isn't the collinear order that was calculated, neither of its temperatures is given as a value."]}, "run_times": {"this_property": ["r²SCAN+U single point, 12 runs (40 atoms, 24 k-points, spin-polarised): 12 to 18 s each on 16 vCPUs (AMD EPYC), summing to 3.2 min.", "r²SCAN+U single point, 2 runs (20 atoms, 45 k-points, spin-polarised): 23 to 26 s each on 4 vCPUs.", "UppASD, classical Heisenberg Monte Carlo temperature scan with the model's ground state (4 spins and 20 couplings per cell, supercells of some thousands of spins): 2.2 min on 16 vCPUs (AMD EPYC).", "Together these used 90 vCPU-minutes."]}}